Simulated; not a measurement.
{"formula": "MnRhAsO6", "space_group": "P-31c", "property": "relaxed structure and formation energy", "method": {"name": "r²SCAN+U (U = 1.7 eV on Mn)", "program": "dft", "known_error": "On oxides and halides with a U in our tests, it missed measured formation enthalpies by 0.03 eV per atom and volumes by 1% on average. Its competing phases and elements may have used one too. Put on one zero, their energies agreed within 0.13 meV per atom in nine of ten, but about one magnetic run in fifty ended in another state."}, "notes": ["A learned potential took the relaxation's first steps, and DFT finished it. No distortion of lower symmetry was looked for, except any that an order of spins or orbitals brings, so the crystal may be unstable against one.", "The hull is built from a list of measured and predicted phases of these elements, in the same method. Most of those were relaxed by a learned potential and then loosely by DFT, which in a few left the potential's cell as it was.", "The energies of the metals with a U, and of O₂, F₂ and Cl₂, each have a shift that is fitted to measured formation enthalpies.", "The states at the Fermi level are averaged over about 0.1 eV.", "Our list of phases has no other structure of this formula, so none was compared.", "The calculation leaves out spin–orbit coupling, which is strong on Rh, and can change or remove the moments, and with them the order and any gap.", "r²SCAN+U can choose the wrong magnetic order, or give one to a crystal that really has none."], "caution": "Some of these results are doubtful; see the notes after them.", "values": {"formation_energy_eV_per_atom": -1.387, "energy_above_hull_meV_per_atom": 93, "band_gap_eV": 0.0, "states_at_fermi_level_per_eV_per_atom": 0.41, "unenhanced_sommerfeld_coefficient_mJ_per_K2_per_mol_of_atoms": 0.97, "density_g_per_cm3": 5.92, "volume_Å3_per_atom": 10.25, "magnetic_order": "ferrimagnetic", "kind_of_order_is_decided_in_this_method": false, "net_moment_μB_per_formula_unit": 3.0, "dimensions_of_bonding": 3, "is_polar": false, "nearest_neighbours_Å": {"As–O": 1.84, "Rh–O": 1.96, "Mn–O": 2.1}, "neighbours": {"Mn": "6 O at 2.10 Å [MnO₆ octahedron]", "Rh": "6 O at 1.96 Å [RhO₆ octahedron, angles 80 to 95°]", "As": "6 O at 1.84 Å [AsO₆ octahedron, angles 86 to 92°]", "O": "1 As at 1.84 Å, 1 Rh at 1.96 Å and 1 Mn at 2.10 Å"}, "shortest_distances_of_other_pairs_Å": {"Mn–Rh": 3.59}, "lowest_mixture_of_other_formulas": [{"formula": "MnAsO4", "space_group": "P2_1/c", "share_of_atoms": 0.667, "formation_energy_eV_per_atom": -1.692, "structure_is_from": "the Materials Project"}, {"formula": "RhO2", "space_group": "P4_2/mnm", "share_of_atoms": 0.333, "formation_energy_eV_per_atom": -1.055, "structure_is_from": "the Materials Project"}], "energy_above_that_mixture_meV_per_atom": 93}, "structure": {"cell": {"a": 4.938, "c": 8.734}, "sites": [["Mn", "2b", 0, 0, 0], ["Rh", "2c", "1/3", "2/3", 0.25], ["As", "2d", "2/3", "1/3", 0.25], ["O", "12i", 0.0186, 0.3624, 0.6328]], "relaxed_in": "r²SCAN+U (U = 1.7 eV on Mn)", "before_relaxation": {"source": "a calculated one from the Alexandria database", "space_group": "P-31c", "cell": {"a": 5.039, "c": 9.082}, "sites": [["Mn", "2b", 0, 0, 0], ["Rh", "2c", "1/3", "2/3", 0.25], ["As", "2d", "2/3", "1/3", 0.25], ["O", "12i", 0.0168, 0.3661, 0.6354]]}}, "notes_on_the_results": {"notes": ["Through its 6 O, Mn shares corners with 6 Rh and 6 As. Through its 6 O, Rh shares edges with 3 As, and corners with 6 Mn. Through its 6 O, As shares edges with 3 Rh, and corners with 6 Mn.", "The formation energy is relative to Mn's fitted energy, fcc Rh, black As (not its usual form) and O₂'s fitted energy.", "Occupations of the d shells' natural orbitals, out of 1 for each spin, with U = 1.7 eV on Mn: Mn, majority 0.99 × 3, 0.83 × 2 and minority 0.13 × 2, 0.05, 0.03 × 2.", "The electrons with a U may settle in several states, and this is the lowest that a search found in this cell.", "The crystal comes out as a metal with its U, which suits insulators: a U favours moments, and an order of charges or orbitals that would open a gap can be missed."]}, "run_times": {"relaxation_and_ground_state": ["The learned potential PET-OMat, first guess at the structure, which DFT may not use (18 atoms): 13 s on 4 vCPUs (AMD EPYC).", "r²SCAN+U single point, 2 runs (18 atoms, spin-polarised): 34 s (75 k-points) and 4.7 min (196 k-points, light settings) on 4 vCPUs (AMD EPYC).", "r²SCAN+U single point (36 atoms, 96 k-points, spin-polarised, light settings): 3.1 min on 16 vCPUs (AMD EPYC).", "r²SCAN+U single point (72 atoms, 48 k-points, spin-polarised, light settings): 10 min on 32 vCPUs (AMD EPYC).", "r²SCAN+U search for the lowest filling of the orbitals, 3 runs (spin-polarised, light settings): from 12 s (18 atoms, 18 k-points) to 50 s (36 atoms, 12 k-points) on 4 vCPUs (AMD EPYC), summing to 74 s.", "r²SCAN+U single point, 11 runs (18 atoms, spin-polarised): from 12 s (48 k-points, light settings) to 23 s (196 k-points, light settings) on 4 vCPUs, summing to 3.6 min.", "r²SCAN+U single point, 16 runs (spin-polarised): from 11 s (18 atoms, 196 k-points, light settings) to 4.3 min (72 atoms, 192 k-points) on 16 vCPUs (AMD EPYC), summing to 11 min.", "r²SCAN+U relaxation, 4 runs (spin-polarised): from 27 s (18 atoms, 256 k-points, 7 steps) to 3.6 min (72 atoms, 60 k-points, 12 steps) on 16 vCPUs (AMD EPYC), summing to 7.9 min.", "r²SCAN+U single point, with its SCF unconverged (72 atoms, 48 k-points, spin-polarised, light settings): 7.2 min on 16 vCPUs (AMD EPYC).", "r²SCAN+U single point with band energies, 3 runs (18 atoms, 768 k-points, spin-polarised): from 22 s (bands at 56 k-points) to 36 s (bands at 38 k-points) on 16 vCPUs (AMD EPYC), summing to 86 s.", "Together these used 14 vCPU-hours."]}}